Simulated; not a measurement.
{"formula": "Li6FeCl8", "space_group": "I4/mmm", "property": "effective masses", "method": {"name": "r²SCAN+U without spin–orbit coupling or phonons, as the bare bands' conductivity masses, averaged over each edge's carriers at 300 K", "program": "The DFT code and BoltzTraP2 26.3.1"}, "notes": ["A carrier's mass is the harmonic mean over directions.", "The distance to the next band is the least at one k-point, among the states within 0.1 eV of the edge.", "The masses are averaged over magnetic domains.", "The moments are held in their order, which a real crystal may have lost at 300 K. Another order, even of nearly the same energy, can halve or double a heavy mass.", "Values are capped at 50 mₑ. A heavier mass is only rough, and the interpolation's noise can make it far too light.", "These masses can depend strongly on the U, and with the same U two codes differed by a quarter in one of our tests. Real carriers in such a crystal may hop as small polarons, which are left out.", "The remaining notes are on the crystal's structure and ground state.", "In our tests on five chlorides and bromides, the gap in r²SCAN with a U was up to 1.5 eV too narrow.", "r²SCAN+U can choose the wrong magnetic order, or give one to a crystal that really has none.", "With a U, an order of the d orbitals can distort a crystal far more than it really does."], "caution": "Some of these results are doubtful; see the notes after them.", "structure": {"cell": {"a": 7.243, "c": 10.289}, "sites": [["Li", "4c", 0, 0.5, 0], ["Li", "8f", 0.25, 0.25, 0.25], ["Fe", "2a", 0, 0, 0], ["Cl", "4d", 0, 0.5, 0.25], ["Cl", "4e", 0, 0, 0.2433], ["Cl", "8h", 0.242, 0.242, 0]], "relaxed_in": "r²SCAN+U (U = 2.5 eV on Fe)", "starting_structure": "a calculated one from the Materials Project"}, "values": {"electron_mass_mₑ": "over 50", "electron_masses_by_direction_mₑ": {"in the ab plane": "over 50", "along c": "over 50"}, "electron_density_of_states_mass_mₑ": 19, "effective_density_of_conduction_states_at_300_K_per_cm3": 2e+21, "distance_to_the_next_conduction_band_of_its_spin_eV": 0.17, "hole_mass_mₑ": "over 50", "hole_masses_by_direction_mₑ": {"in the ab plane": "over 50", "along c": "over 50"}, "hole_density_of_states_mass_mₑ": 17, "effective_density_of_valence_states_at_300_K_per_cm3": 1.8e+21, "distance_to_the_next_valence_band_of_its_spin_eV": 0.49}, "ground_state": {"method": "r²SCAN+U", "program": "dft", "energy_above_hull_meV_per_atom": 2, "magnetic_order": "antiferromagnetic"}, "notes_on_the_results": {"notes": ["Electrons: 280 mₑ in the ab plane and 140 along c, with a harmonic mean of 210. Their density-of-states mass, with all bands and valleys, is 18.8 mₑ. At the edge's own wavevector, the next band of its spin lies 0.26 eV higher. Among the states within 0.1 eV of the edge, that vertical distance falls to about 0.17 eV.", "Holes: 130 mₑ in the ab plane and 65 along c, with a harmonic mean of 96. Their density-of-states mass, with all bands and valleys, is 17.4 mₑ. At the edge's own wavevector, the next band of its spin lies 0.74 eV lower. Among the states within 0.1 eV of the edge, that vertical distance falls to about 0.49 eV.", "The magnetic cell is twice as large as the crystal's primitive cell. That folds the bands, so the next band can be the same one, brought from another wavevector.", "The remaining notes are on the crystal's structure and ground state.", "The crystal's structure is within 0.1 Å of space group Fm-3m.", "The crystal's relaxation began in space group Fm-3m with 15 atoms in the primitive cell, and didn't keep that symmetry.", "The spins lie 7.2 Å or more apart and hardly couple, so they would be paramagnetic at all but the lowest temperatures."], "on_the_method": {"known_error": "We have no test on magnets or on bands as narrow as its electrons' and holes', whose masses depend strongly on the functional and the U, and whose real carriers often hop as small polarons."}}, "run_times": {"this_property": ["r²SCAN+U single point with band energies, 4 runs (30 atoms, 72 k-points, spin-polarised): from 24 s (bands at 24 k-points) to 1.9 min (bands at 320 k-points) on 16 vCPUs (AMD EPYC), summing to 4.6 min.", "BoltzTraP2, band interpolation and Boltzmann transport (30 atoms, 6 bands, 33 irreducible k-points): 3 s on 4 vCPUs (AMD EPYC).", "Together these used 73 vCPU-minutes."]}}